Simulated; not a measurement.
{"formula": "GaTe", "space_group": "C2/m", "property": "spin–orbit splittings at the band edges", "method": {"name": "r²SCAN with spin–orbit coupling", "program": "dft", "known_error": "In our tests on 11 semiconductors with no atom heavier than tellurium, r²SCAN's split-off energies were typically 5% under the measured ones (in Carrier and Wei, arXiv:cond-mat/0403409), while its gaps are usually too narrow, and its spin splittings have had only one test against measurement (Sakano et al., arXiv:1205.3005)."}, "notes": ["The bands, and so the gap, were made self-consistent with spin–orbit coupling, with no atom moved.", "The crystal has an inversion, which with time reversal keeps every level twofold, so no band's spins are split.", "Coordinates of k are in the reciprocal axes of the conventional cell.", "The remaining notes are on the crystal's structure and ground state.", "A crystal with this formula and space group has been made, but this one began from another, predicted structure, and needn't have the same arrangement of atoms."], "caution": "The crystal's structure or ground state is in some doubt; see the notes after the results.", "values": {"r²SCAN_gap_without_the_coupling_eV": 0.18, "r²SCAN_gap_with_the_coupling_eV": 0.13, "valence_top_at": "zone-boundary point k = (1, 0, 0)", "conduction_bottom_at": "zone-boundary point k = (0, 0, 0.5)", "valence_spin_splitting_meV": 0, "valence_spin_splitting_coefficient_α_eV_Å": 0, "conduction_spin_splitting_meV": 0, "conduction_spin_splitting_coefficient_α_eV_Å": 0}, "measured": ["Measured on GaTe (layered, C2/m): band gap 1.66 eV (300 K).", "Measured on GaTe (monoclinic layered, C2/m): band gap 1.66 eV (photoluminescence)."], "structure": {"cell": {"a": 10.251, "b": 4.079, "c": 6.315, "beta": 103.07}, "sites": [["Ga", "4i", 0.1083, 0, 0.4527], ["Te", "4i", 0.3303, 0, 0.7817]], "relaxed_in": "r²SCAN+rVV10", "starting_structure": "a calculated one from the Alexandria database"}, "ground_state": {"method": "r²SCAN+rVV10", "program": "dft", "energy_above_hull_meV_per_atom": 88, "magnetic_order": "none"}, "notes_on_the_results": {"notes": ["Without the coupling, neither edge is a threefold level that lies clear of the other bands, so no split-off energy is given.", "The remaining notes are on the crystal's structure and ground state.", "The crystal lies 88 meV per atom above another structure of this formula, a measured one (COD 2107252) in space group C2/m too but with its atoms arranged differently.", "In r²SCAN+rVV10, a gap as narrow as this crystal's is often half the real one, or less."]}, "run_times": {"this_property": ["r²SCAN single point, 2 runs (4 atoms): 6 s (72 k-points) and 9 s (288 k-points) on 4 vCPUs (AMD EPYC).", "r²SCAN single point with band energies, 4 runs (4 atoms, 192 k-points): from 7 s (bands at 10 k-points) to 14 s (bands at 282 k-points) on 4 vCPUs (AMD EPYC), summing to 37 s.", "r²SCAN+SOC single point with band energies (4 atoms, 120 k-points, with a search for the band edges over many further k-points): 10 s on 16 vCPUs (AMD EPYC).", "Together these used 6.1 vCPU-minutes."]}}